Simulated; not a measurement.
{"formula": "Be2(BO3)Cl", "space_group": "R-3c", "property": "relaxed structure and formation energy", "method": {"name": "r²SCAN", "program": "dft", "known_error": "On oxides and halides in our tests, it missed measured formation enthalpies by 0.07 eV per atom and volumes by 1% on average. Its competing phases and elements may have used any of our builds. Put on one zero, their energies agreed within 0.13 meV per atom in nine of ten, but about one magnetic run in fifty ended in another state."}, "notes": ["A learned potential took the relaxation's first steps, and DFT finished it. No distortion of lower symmetry was looked for, except any that an order of spins or orbitals brings, so the crystal may be unstable against one.", "The hull is built from a list of measured and predicted phases of these elements, in the same method. Most of those were relaxed by a learned potential and then loosely by DFT, which in a few left the potential's cell as it was.", "Our list of phases has no other structure of this formula, so none was compared.", "The gap in r²SCAN is typically 20 to 30% too narrow, by our tests."], "structure": {"cell": {"a": 4.432, "c": 31.105}, "sites": [["Be", "12c", 0, 0, 0.0684], ["B", "6a", 0, 0, 0.25], ["O", "18e", 0.3092, 0, 0.25], ["Cl", "6b", 0, 0, 0]], "relaxed_in": "r²SCAN", "before_relaxation": {"source": "a calculated one, made by putting other elements into a structure from the Materials Project or the Crystallography Open Database and relaxing it with the learned potential PET-OMat", "space_group": "R-3c", "cell": {"a": 4.472, "c": 31.14}, "sites": [["Be", "12c", 0, 0, 0.068], ["B", "6a", 0, 0, 0.25], ["O", "18e", 0.3087, 0, 0.25], ["Cl", "6b", 0, 0, 0]]}}, "values": {"formation_energy_eV_per_atom": -2.605, "energy_above_hull_meV_per_atom": 0, "cohesive_energy_eV_per_atom": 5.98, "band_gap_eV": 6.54, "gap_is_direct": true, "least_direct_gap_eV": 6.54, "density_g_per_cm3": 2.11, "volume_Å3_per_atom": 12.6, "magnetic_order": "none", "dimensions_of_bonding": 3, "is_polar": false, "nearest_neighbours_Å": {"B–O": 1.37, "Be–O": 1.6, "Be–Cl": 2.13}, "neighbours": {"Be": "3 O at 1.60 Å and 1 Cl at 2.13 Å [BeO₃Cl tetrahedron]", "B": "3 O at 1.37 Å", "O": "1 B at 1.37 Å and 2 Be at 1.60 Å", "Cl": "2 Be at 2.13 Å (180° apart)"}, "shortest_distances_of_other_pairs_Å": {"Be–Be": 2.72}, "lowest_mixture_of_other_formulas": [{"formula": "BeB2O4", "space_group": "R-3", "share_of_atoms": 0.5, "formation_energy_eV_per_atom": -2.705, "structure_is_from": "our own calculations"}, {"formula": "BeO", "space_group": "P6_3mc", "share_of_atoms": 0.286, "formation_energy_eV_per_atom": -2.978, "structure_is_from": "the Materials Project"}, {"formula": "BeCl2", "space_group": "I4_1/acd", "share_of_atoms": 0.214, "formation_energy_eV_per_atom": -1.651, "structure_is_from": "the Materials Project"}], "energy_above_that_mixture_meV_per_atom": -48}, "notes_on_the_results": {"notes": ["Through its 3 O and 1 Cl, Be shares corners with 4 Be (Be–O/Cl–Be 116 to 180°) and 3 B. Through its 3 O, B shares corners with 6 Be.", "The formation energy is relative to hcp Be, α-rhombohedral B, O₂ molecules and Cl₂ molecules.", "The relaxed crystal is itself among the listed phases, one from OQMD.", "No moments survive from a start with parallel spins.", "The band gap is direct, at Γ."]}, "run_times": {"relaxation_and_ground_state": ["r²SCAN single point, 2 runs (14 atoms): 6 s (50 k-points, spin-polarised) and 7 s (338 k-points) on 4 vCPUs (AMD EPYC).", "r²SCAN relaxation (14 atoms, 50 k-points, 5 steps): 7 s on 4 vCPUs (AMD EPYC).", "r²SCAN single point with band energies, 2 runs (14 atoms, 50 k-points): 5 s (bands at 4 k-points) and 8 s (bands at 48 k-points) on 4 vCPUs (AMD EPYC).", "Together these used 2.2 vCPU-minutes."]}}